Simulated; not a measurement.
{"formula": "Rb2LaGdO4", "space_group": "P-3m1", "property": "relaxed structure and formation energy", "method": {"name": "r²SCAN", "program": "dft", "known_error": "On oxides and halides in our tests, it missed measured formation enthalpies by 0.07 eV per atom and volumes by 1% on average. Its competing phases and elements may have used any of our builds. Put on one zero, their energies agreed within 0.13 meV per atom in nine of ten, but about one magnetic run in fifty ended in another state."}, "notes": ["A learned potential took the relaxation's first steps, and DFT finished it. No distortion of lower symmetry was looked for, except any that an order of spins or orbitals brings, so the crystal may be unstable against one.", "The hull is built from a list of measured and predicted phases of these elements, in the same method. Most of those were relaxed by a learned potential and then loosely by DFT, which in a few left the potential's cell as it was.", "A label such as O1 counts that element's sites, in the structure's order.", "Our list of phases has no other structure of this formula, so none was compared.", "Its gap is called direct or indirect in the zone of the magnetic cell, which is twice as large as the crystal's primitive cell and folds its bands.", "The gap in r²SCAN is typically 20 to 30% too narrow, by our tests.", "r²SCAN can choose the wrong magnetic order, or give one to a crystal that really has none."], "structure": {"cell": {"a": 3.635, "c": 13.086}, "sites": [["Rb", "2d", "1/3", "2/3", 0.2542], ["La", "1a", 0, 0, 0], ["Gd", "1b", 0, 0, 0.5], ["O", "2d", "1/3", "2/3", 0.5862], ["O", "2d", "1/3", "2/3", 0.9052]], "relaxed_in": "r²SCAN", "before_relaxation": {"source": "a calculated one from the Open Quantum Materials Database", "space_group": "P-3m1", "cell": {"a": 3.608, "c": 12.953}, "sites": [["Rb", "2d", "1/3", "2/3", 0.2548], ["La", "1a", 0, 0, 0], ["Gd", "1b", 0, 0, 0.5], ["O", "2d", "1/3", "2/3", 0.5874], ["O", "2d", "1/3", "2/3", 0.9045]]}}, "values": {"formation_energy_eV_per_atom": -2.828, "energy_above_hull_meV_per_atom": 18, "cohesive_energy_eV_per_atom": 5.43, "band_gap_eV": 3.95, "gap_is_direct": false, "least_direct_gap_eV": 4.03, "density_g_per_cm3": 5.89, "volume_Å3_per_atom": 18.72, "magnetic_order": "antiferromagnetic", "kind_of_order_is_decided_in_this_method": true, "net_moment_μB_per_formula_unit": 0.0, "dimensions_of_bonding": 3, "is_polar": false, "nearest_neighbours_Å": {"Gd–O": 2.38, "La–O": 2.44, "Rb–O": 2.96}, "neighbours": {"Rb": "6 O at 2.96 Å [RbO₆ trigonal prism]", "La": "6 O at 2.44 Å [LaO₆ octahedron, angles 84 to 96°]", "Gd": "6 O at 2.38 Å [GdO₆ octahedron, angles 81 to 99°]", "O1": "3 Gd at 2.38 Å and 3 Rb at 2.96 Å", "O2": "3 La at 2.44 Å and 3 Rb at 2.96 Å"}, "shortest_distances_of_other_pairs_Å": {"Rb–Rb": 3.63, "La–La": 3.63, "Gd–Gd": 3.63, "Rb–Gd": 3.84, "Rb–La": 3.93}, "lowest_mixture_of_other_formulas": [{"formula": "RbGdO2", "space_group": "R-3m", "share_of_atoms": 0.5, "formation_energy_eV_per_atom": -2.863, "structure_is_from": "the Materials Project"}, {"formula": "RbLaO2", "space_group": "R-3m", "share_of_atoms": 0.5, "formation_energy_eV_per_atom": -2.827, "structure_is_from": "the Materials Project"}], "energy_above_that_mixture_meV_per_atom": 18}, "notes_on_the_results": {"notes": ["Through its 6 O, La shares edges with 6 La. Through its 6 O, Gd shares edges with 6 Gd. That count leaves out Rb.", "The formation energy is relative to bcc Rb, double hcp La, ferromagnetic hcp Gd and O₂ molecules."]}, "run_times": {"relaxation_and_ground_state": ["The learned potential PET-OMat, first guess at the structure, which DFT may not use (8 atoms): 8 s on 4 vCPUs (AMD EPYC).", "r²SCAN single point, 7 runs (spin-polarised): from 9 s (8 atoms, 96 k-points, light settings) to 22 s (16 atoms, 49 k-points, light settings) on 4 vCPUs (Intel Xeon), summing to 1.9 min.", "r²SCAN single point, 3 runs (spin-polarised): from 15 s (16 atoms, 150 k-points) to 17 s (32 atoms, 24 k-points, light settings) on 16 vCPUs (Intel Xeon), summing to 48 s.", "r²SCAN relaxation (8 atoms, 98 k-points, spin-polarised, 5 steps): 22 s on 4 vCPUs (Intel Xeon).", "r²SCAN single point with band energies, 2 runs (16 atoms, 150 k-points, spin-polarised): 16 s (bands at 41 k-points) and 25 s (bands at 80 k-points) on 16 vCPUs (Intel Xeon).", "Together these used 33 vCPU-minutes."]}}